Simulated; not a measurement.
{"formula": "Ca2ScUS6", "space_group": "P2_1/c", "property": "band gap", "method": {"name": "HSE06, without phonons or spin–orbit coupling", "program": "dft", "known_error": "We have no test on such magnets, and in our tests on four magnetic dioxides of actinides HSE06 missed the measured gap by 0.3 eV on average."}, "notes": ["Whether the gap is direct is judged in the zone of the magnetic cell, which is twice as large as the crystal's primitive cell and folds its bands.", "Spin–orbit coupling, which is left out, splits a partly filled f shell, and may change this gap markedly.", "The remaining notes are on the crystal's structure and ground state.", "A partly filled 5f shell has several states in r²SCAN, and a calculation can end in one that is up to 0.1 eV per atom above the lowest, with another gap and another ranking of the magnetic orders.", "The ground state's moments on uranium are the spins alone, without the orbital moments that spin–orbit coupling brings. The real moments on uranium, and their order, may be quite different, or they may vanish.", "r²SCAN puts the filled 5f levels of uranium too high and the empty ones too low, so the real gap may be much wider than r²SCAN's.", "r²SCAN can choose the wrong magnetic order, or give one to a crystal that really has none."], "caution": "The crystal's structure or ground state is in some doubt; see the notes after the results.", "values": {"band_gap_eV": 2.48, "gap_type": "direct", "least_direct_gap_eV": 2.48, "band_gap_with_spin_orbit_eV": null}, "structure": {"cell": {"a": 6.622, "b": 7.151, "c": 11.704, "beta": 123.64}, "sites": [["Ca", "4e", 0.2141, 0.0893, 0.7463], ["Sc", "2a", 0, 0, 0], ["U", "2d", 0.5, 0, 0.5], ["S", "4e", 0.1182, 0.1923, 0.4352], ["S", "4e", 0.2475, 0.6896, 0.4332], ["S", "4e", 0.3753, 0.0414, 0.2473]], "relaxed_in": "r²SCAN", "starting_structure": "a calculated one from the Alexandria database"}, "ground_state": {"method": "r²SCAN", "program": "dft", "energy_above_hull_meV_per_atom": 26, "band_gap_eV": 1.32, "band_gap_with_spin_orbit_eV": 1.12, "magnetic_order": "antiferromagnetic"}, "notes_on_the_results": {"notes": ["HSE06 with spin–orbit coupling isn't set up here for magnets. The change that the coupling makes in r²SCAN would leave a gap of 2.28 eV, but what it does to this partly filled shell there needn't hold in HSE06.", "The remaining notes are on the crystal's structure and ground state.", "The ground state's band edges weren't searched for again with spin–orbit coupling, so its gap with that may be too wide."]}, "run_times": {"this_property": ["HSE06 single point with band energies, 2 runs (40 atoms, 9 k-points, bands at 8 k-points, spin-polarised): 13 to 23 min each on 32 vCPUs (Intel Xeon).", "PBEsol+U single point, 2 runs (40 atoms, 6 k-points, spin-polarised): 77 s to 2.0 min each on 4 vCPUs (Intel Xeon).", "PBEsol+U search for the lowest filling of the orbitals (40 atoms, 6 k-points, spin-polarised, light settings): 93 s on 4 vCPUs (Intel Xeon).", "Together these used 19 vCPU-hours."]}}